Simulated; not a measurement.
{"formula": "Sr4Fe3O10", "space_group": "P-1", "property": "effective masses", "method": {"name": "r²SCAN+U without spin–orbit coupling or phonons, as the bare bands' conductivity masses, averaged over each edge's carriers at 300 K", "program": "The DFT code and BoltzTraP2 26.3.1", "known_error": "We have no test on magnets, whose masses depend strongly on the functional and the U."}, "notes": ["A carrier's mass is the harmonic mean over directions.", "The distance to the next band is the least at one k-point, among the states within 0.1 eV of the edge.", "A density-of-states mass is that of one band with both spins which would hold as many carriers.", "The moments are held in their order, which a real crystal may have lost at 300 K. Another order, even of nearly the same energy, can halve or double a heavy mass.", "These masses can depend strongly on the U, and with the same U two codes differed by a quarter in one of our tests. Real carriers in such a crystal may hop as small polarons, which are left out.", "Coordinates of k are in the reciprocal axes of the conventional cell.", "The remaining notes are on the crystal's structure and ground state.", "In our tests on oxides, the gap in r²SCAN with a U missed measured ones by 0.5 eV on average, and was about as often too wide as too narrow.", "r²SCAN+U can choose the wrong magnetic order, or give one to a crystal that really has none."], "caution": "Some of these results are doubtful; see the notes after them.", "structure": {"cell": {"a": 7.547, "b": 7.79, "c": 8.959, "alpha": 64.08, "beta": 89.27, "gamma": 89.2}, "sites": [["Sr", "2i", -0.0003, 0.401, 0.2221], ["Sr", "2i", 0.0093, 0.1242, 0.7761], ["Sr", "2i", 0.4921, 0.6184, 0.7646], ["Sr", "2i", 0.4944, 0.8783, 0.2348], ["Fe", "2i", 0.1987, 0.9769, 0.4986], ["Fe", "2i", 0.2512, 0.2453, 0.0095], ["Fe", "2i", 0.252, 0.746, 0.0086], ["O", "2i", 0.005, 0.2412, 0.0179], ["O", "2i", 0.0273, 0.1568, 0.4979], ["O", "2i", 0.2495, 0.6216, 0.2352], ["O", "2i", 0.253, 0.3532, 0.7811], ["O", "2i", 0.2499, 0.9836, 0.0122], ["O", "2i", 0.252, 0.5176, 0.9909], ["O", "2i", 0.2564, 0.9194, 0.7179], ["O", "2i", 0.2503, 0.1383, 0.2643], ["O", "2i", 0.34, 0.7953, 0.4989], ["O", "2i", 0.4949, 0.2399, 0.0179]], "relaxed_in": "r²SCAN+U (U = 2.5 eV on Fe)", "starting_structure": "a calculated one from the Materials Project"}, "values": {"electron_mass_mₑ": 1.3, "electron_masses_by_direction_mₑ": {"at 19° from b": 0.78, "at 20° from [01−1]": 1.7, "at 21° from the normal to the bc plane": 2.6}, "electron_density_of_states_mass_mₑ": 1.4, "effective_density_of_conduction_states_at_300_K_per_cm3": 4.2e+19, "conduction_bottom_at": "near k = (0.26, 0.56, 0.28)", "distance_to_the_next_conduction_band_of_its_spin_eV": 0.06, "distance_to_the_conduction_bottom_of_the_other_spin_eV": 0.81, "hole_mass_mₑ": 1.3, "hole_masses_by_direction_mₑ": {"at 5° from the normal to the bc plane": 0.6, "at 4° from b": 2.2, "at 3° from the normal to the ab plane": 7.9}, "hole_density_of_states_mass_mₑ": 2.3, "effective_density_of_valence_states_at_300_K_per_cm3": 8.6e+19, "valence_top_at": "near k = (0.46, 0.41, 0.63)", "distance_to_the_next_valence_band_of_its_spin_eV": 0.02, "distance_to_the_valence_top_of_the_other_spin_eV": 0.59}, "ground_state": {"method": "r²SCAN+U", "program": "dft", "energy_above_hull_meV_per_atom": 92, "magnetic_order": "ferrimagnetic", "kind_of_order_is_decided_in_this_method": false}, "notes_on_the_results": {"notes": ["The gap of these bands, 0.22 eV, is well under HSE06's, 0.86, but HSE06 can overstate the gaps of such compounds, so either may be the nearer.", "The real crystal may be a metal, without these band edges.", "The remaining notes are on the crystal's structure and ground state.", "The crystal lies 92 meV per atom above another structure of this formula, one from Alexandria in space group I4/mmm.", "The magnetic order is undecided, since the lowest states are too close to rank with confidence.", "The gap depends on the order: in r²SCAN+U and on the same k-points, another state, with opposed spins and no net moment, has a gap that is 0.10 eV wider.", "In its magnetic order, a distortion shifts atoms by up to 0.02 Å, which is averaged out in the structure that is given."]}, "run_times": {"this_property": ["r²SCAN+U single point with band energies, 7 runs (34 atoms, 96 k-points, spin-polarised): from 57 s (bands at 2 k-points) to 4.5 min (bands at 274 k-points) on 16 vCPUs (AMD EPYC), summing to 22 min.", "BoltzTraP2, band interpolation and Boltzmann transport (34 atoms, 8 bands, 616 irreducible k-points): 25 s on 4 vCPUs (Intel Xeon).", "Together these used 6.0 vCPU-hours."]}}